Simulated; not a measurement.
{"material": "Hf0.5Zr0.5O2 with uncompensated vacancies on 3.12% of the O sites, as a (111) film at -2% biaxial strain", "series": ["Hf0.5Zr0.5O2 with n uncompensated anion vacancies, in a cell of 32 formula units, as a (111) film at -2% strain: the number n changes", "Hf0.5Zr0.5O2 with 2 uncompensated anion vacancies, in a cell of 32 formula units, as a (111) film: the strain changes", "Fluorite oxides with 2 uncompensated anion vacancies, in a cell of 32 formula units, as a (111) film at -2% strain: the host changes"], "method": "Plane-wave PAW DFT in our DFT code, with static nuclei, in a neutral periodic cell of 32 formula units, Hf16Zr16O62. Structures were searched with the learned potential PET-MAD, which also proposed the steps, and relaxed on r²SCAN+rVV10's forces at the k-point (¼, ¼, ¼). Values in r²SCAN, PBEsol and LDA are each relaxed again in that functional, on its own lattice, and HSE06's are single points on the r²SCAN+rVV10 structures. Energies, gaps and charges are taken on four k-points that include Γ, after a search for lower electronic states, which also tries spin in the main method, and in the others if the gap is narrow. A gap is between the last filled and the first empty level there, a defect's included. The smooth cutoff is centred at 570 eV, or 510 eV in HSE06. The film is a bulk cell with no surfaces, whose plane is held at this strain from the same composition's stress-free polar phase (positive is tensile). It can stretch and shear out of that plane. The polar phase's long axis is a, its polar and spacer layers alternate along b, and its polar axis is c. Space groups are those of the pure oxides. The starting state was tested for a plateau by relaxing its atoms further, towards 0.001 eV/Å, and then its cell if they moved, and any fall of over 0.5 meV per formula unit was kept. The reversed states and any minimum on a route weren't tested so. The cations are in one fixed quasi-random arrangement. Coordinations are Hoppe's effective ones, with their weighted bond lengths. The dopants' and vacancies' sites aren't searched again in the reversed state, so it can differ in energy. Uniform reversal is a climbing elastic band on which the rows of anions along c are held in step, as is the ions' net shift along a and b. The atoms are otherwise free. A barrier is its top over the starting state. That top wasn't tested for a second unstable direction, so a lower way may lie beside it. The polarisation is half the charge that a reversal moves along c, by Berry phases. Those phases, and the images' and the reversed state's energies, are at (¼, ¼, ¼). The steepest slope is the field along c at which the band's own path would run downhill throughout. Nothing is relaxed in a field, so it only estimates the intrinsic coercive field. Real films switch by nuclei and moving walls, at lower fields. The free path holds no atoms, and its barrier depends on the cell's size. It was searched with PET-MAD, on which its way between the saddles rests. The other methods have only the saddle that is highest in the main one. PET-MAD would relax an uncompensated vacancy as a charged one, so it searched with those filled, and DFT refined the summits with them empty. So a path that begins at such a vacancy wasn't looked for.", "known_errors": ["The checks against measurements give mean differences, for r²SCAN+rVV10 unless another method is named. Our marks were set beforehand. A value's is in brackets, and changes between compositions or stresses have to be within 50% of their size, with 80% going the right way.", "The polarisation by the tetragonal route, against spontaneous ones inferred from Y-doped HfO2 films: 12% off on 3 values (mark 20%). This met our marks.", "That polarisation, against √3 times the remanent one of (111) HfO2 films with Ce, Y or Zr: 2.1 times as large on 5 values (mark 20%); the changes are 46% off; 2 of 2 go the right way. This missed our marks. A remanent value counts only the part of a film that is polar and switches.", "The steepest slope of a uniform reversal's energy against its polarisation, on the route where it's least, against the coercive fields along c of (111) HfO2 films with Ce, Y or Zr: 7.7 times as large on 5 values (mark 50%). This missed our marks. Films switch by nuclei and moving walls.", "Barriers have no measured values. Other dopants weren't checked, nor the effects of vacancies or strain.", "VASP's r²SCAN+rVV10 differs by 4% on 22 barriers (of 74 meV per formula unit on average).", "In undoped crystals, on 24 barriers (of 106 meV per formula unit on average), the differences from the RPA are 5% for r²SCAN+rVV10, 7% for r²SCAN, 5% for PBEsol, 9% for LDA and 12% for HSE06.", "The free path is searched twice, the second time harder, and the lower sound one is kept. ", "Our DFT code warns that the Berry phases' mesh is coarse, but 2×2×4 k-points changed 15 polarisations by 0.3% at most.", "Another quasi-random arrangement of the dopants changed 48 uniform barriers by 11% on average, and 37 meV per formula unit at most."], "doubts": ["Some of these results are doubtful; see the notes after them."], "starting_state": {"r²SCAN+rVV10": {"a_b_c_A": [5.2, 5.008, 5.006], "angles_deg": [88.5, 88.6, 88.6], "volume_per_cation_site_A3": 32.56, "by_element": {"Hf": {"coordination": 6.7, "bond_A": 2.118, "bader_charge_e": 2.71}, "Zr": {"coordination": 6.4, "bond_A": 2.126, "bader_charge_e": 2.55}, "O": {"coordination": 3.4, "bond_A": 2.12, "bader_charge_e": -1.36}}, "mean_anion_shifts_from_fluorite_A": {"tetragonal_along_a": 0.364, "polar_along_c": 0.32, "antipolar_along_c": 0.317}, "mean_stress_in_the_plane_GPa": -8.5}, "gap_eV": {"r²SCAN+rVV10": 1.76, "HSE06": 2.39}}, "uniform_reversal": {"by the tetragonal structure": {"motion": "The threefold oxygens go back through their fluorite sites, and the same layers end polar.", "barrier_meV_per_formula_unit": {"r²SCAN+rVV10": 60.2, "r²SCAN": 55.7, "PBEsol": 57.5, "HSE06": 49.8}, "polarisation_uC_per_cm2": {"r²SCAN+rVV10": 60.6, "r²SCAN": 58.1, "PBEsol": 60.9}, "no_polarisation": {"LDA": "The gap falls under 0.15 eV on this route."}, "steepest_slope_as_a_field_there_and_back_MV_per_cm": {"r²SCAN+rVV10": [12.4, 13.4], "r²SCAN": [11.3, 12.3], "PBEsol": [12.2, 13.0]}, "reversed_state's_energy_meV_per_formula_unit": {"r²SCAN+rVV10": 3.9, "r²SCAN": 4.3, "PBEsol": 4.0, "LDA": 3.7}, "r²SCAN+rVV10": {"band": "It began as a straight one by the undistorted tetragonal structure, since a band by way of the relaxed tetragonal minimum was higher.", "polarisation_normal_to_the_film_uC_per_cm2": 36.3, "anions'_mean_travel_against_the_cations_A": 0.645, "effective_charge_of_an_anion_over_that_travel_e": -1.97, "images": {"charge_switched_uC_per_cm2": [0.0, 7.9, 19.3, 33.9, 42.8, 51.4, 57.8, 67.9, 76.7, 87.6, 102.6, 114.0, 121.1], "energy_meV_per_formula_unit": [0.0, 8.5, 35.9, 53.9, 49.4, 41.0, 38.0, 42.3, 52.7, 60.5, 40.4, 11.3, 3.9], "largest_force_left_eV_per_A": 0.08}}, "top": {"r²SCAN+rVV10": {"a_b_c_A": [5.212, 5.035, 5.051], "angles_deg": [87.7, 88.0, 88.2], "volume_per_cation_site_A3": 33.08, "by_element": {"Hf": {"coordination": 6.2, "bond_A": 2.11, "bader_charge_e": 2.68}, "Zr": {"coordination": 6.1, "bond_A": 2.125, "bader_charge_e": 2.58}, "O": {"coordination": 3.2, "bond_A": 2.117, "bader_charge_e": -1.36}}, "mean_anion_shifts_from_fluorite_A": {"tetragonal_along_a": 0.306, "polar_along_c": -0.139, "antipolar_along_c": -0.109}, "mean_stress_in_the_plane_GPa": -6.0}, "gap_eV": {"r²SCAN+rVV10": 1.42, "HSE06": 2.07}}}, "with the layers changing roles": {"motion": "The spacer layers turn polar as the polar ones turn into spacers. Halfway is the Pbcn structure, or the tetragonal one where the antipolar shift vanishes.", "barrier_meV_per_formula_unit": {"r²SCAN+rVV10": 53.8, "PBEsol": 51.6, "LDA": 52.2, "HSE06": 43.4}, "polarisation_uC_per_cm2": {"r²SCAN+rVV10": 58.8, "r²SCAN": 56.4, "PBEsol": 59.2, "LDA": 61.7}, "steepest_slope_as_a_field_there_and_back_MV_per_cm": {"r²SCAN+rVV10": [12.5, 8.2], "PBEsol": [12.5, 8.3]}, "reversed_state's_energy_meV_per_formula_unit": {"r²SCAN+rVV10": 15.1, "r²SCAN": 15.1, "PBEsol": 14.5, "LDA": 13.2}, "no_field": "In r²SCAN and LDA the band takes another way, or is too irregular for one.", "antipolar_shift_near_halfway_A": {"r²SCAN+rVV10": 0.01, "r²SCAN": 0.01, "PBEsol": 0.01, "LDA": 0.02}, "r²SCAN+rVV10": {"polarisation_normal_to_the_film_uC_per_cm2": 35.2, "anions'_mean_travel_against_the_cations_A": 0.609, "effective_charge_of_an_anion_over_that_travel_e": -2.02, "images": {"charge_switched_uC_per_cm2": [0.0, 3.8, 8.1, 14.5, 21.5, 28.0, 34.1, 43.1, 51.4, 57.6, 62.9, 73.0, 84.0, 89.6, 97.2, 104.4, 111.1, 117.5], "energy_meV_per_formula_unit": [0.0, 2.1, 8.9, 24.3, 41.2, 51.4, 53.9, 48.9, 41.3, 38.0, 38.6, 44.8, 50.7, 49.2, 41.2, 29.7, 19.6, 15.1], "largest_force_left_eV_per_A": 0.08}}, "top": {"r²SCAN+rVV10": {"a_b_c_A": [5.214, 5.043, 5.053], "angles_deg": [87.6, 88.0, 88.1], "volume_per_cation_site_A3": 33.15, "by_element": {"Hf": {"coordination": 6.2, "bond_A": 2.11, "bader_charge_e": 2.7}, "Zr": {"coordination": 6.0, "bond_A": 2.124, "bader_charge_e": 2.56}, "O": {"coordination": 3.2, "bond_A": 2.118, "bader_charge_e": -1.36}}, "mean_anion_shifts_from_fluorite_A": {"tetragonal_along_a": 0.305, "polar_along_c": 0.131, "antipolar_along_c": 0.106}, "mean_stress_in_the_plane_GPa": -5.3}, "gap_eV": {"r²SCAN+rVV10": 1.4, "HSE06": 2.04}}}, "across the cation planes": {"motion": "The threefold oxygens go on through a plane of cations, by the Pbcm structure. That moves charge the opposite way to the other two routes.", "barrier_meV_per_formula_unit": {"r²SCAN+rVV10": 112.4, "r²SCAN": 128.3, "PBEsol": 114.4, "LDA": 104.9, "HSE06": 144.0}, "polarisation_uC_per_cm2": {"r²SCAN+rVV10": 62.9, "r²SCAN": 64.7, "PBEsol": 62.8, "LDA": 62.1}, "steepest_slope_as_a_field_there_and_back_MV_per_cm": {"r²SCAN+rVV10": [13.7, 13.2], "r²SCAN": [14.9, 14.4], "PBEsol": [15.0, 14.2], "LDA": [14.5, 13.6]}, "reversed_state's_energy_meV_per_formula_unit": {"r²SCAN+rVV10": 4.3, "r²SCAN": 4.3, "PBEsol": 4.7, "LDA": 4.7}, "r²SCAN+rVV10": {"polarisation_normal_to_the_film_uC_per_cm2": 37.7, "anions'_mean_travel_against_the_cations_A": 0.65, "effective_charge_of_an_anion_over_that_travel_e": -2.03, "images": {"charge_switched_uC_per_cm2": [0.0, 7.0, 16.9, 30.3, 45.9, 63.1, 80.2, 95.9, 109.2, 118.9, 125.8], "energy_meV_per_formula_unit": [0.0, 6.4, 28.3, 65.3, 100.0, 112.4, 100.4, 67.2, 31.6, 10.4, 4.3], "largest_force_left_eV_per_A": 0.04}}, "top": {"r²SCAN+rVV10": {"a_b_c_A": [5.222, 4.98, 4.909], "angles_deg": [89.9, 89.5, 88.7], "volume_per_cation_site_A3": 31.91, "by_element": {"Hf": {"coordination": 6.2, "bond_A": 2.109, "bader_charge_e": 2.69}, "Zr": {"coordination": 5.9, "bond_A": 2.124, "bader_charge_e": 2.55}, "O": {"coordination": 3.1, "bond_A": 2.106, "bader_charge_e": -1.35}}, "mean_anion_shifts_from_fluorite_A": {"tetragonal_along_a": 0.396, "polar_along_c": 0.634, "antipolar_along_c": 0.634}, "bader_electrons_in_basins_with_no_nucleus": 0.08, "mean_stress_in_the_plane_GPa": -5.1}, "gap_eV": {"r²SCAN+rVV10": 2.16, "HSE06": 2.8}}}}, "easiest_uniform_route": {"r²SCAN+rVV10": "with the layers changing roles", "PBEsol": "with the layers changing roles", "HSE06": "with the layers changing roles"}, "lowest_free_path_found": {"search": "PET-MAD relaxed 14 paths, towards 3 reversed states. The one that was kept, by its r²SCAN+rVV10 top, began as the route across the cation planes, taken by single rows of oxygen. It has 7 high summits in PET-MAD, of which r²SCAN+rVV10 refined 4.", "barrier_meV_per_formula_unit": {"r²SCAN+rVV10": 25.7, "r²SCAN": 27.2, "PBEsol": 24.2, "LDA": 25.0, "HSE06": 28.7}, "PET-MAD": {"deepest_well_on_the_way_under_both_polar_states_meV_per_formula_unit": 22}, "r²SCAN+rVV10": {"barrier_eV_per_cell": 0.82, "barrier_over_the_lowest_uniform_one": 0.48, "rows_of_oxygen_at_the_top": {"under a fifth of the way": 0, "on their way": 4, "over four fifths of the way": 4}}, "top": {"r²SCAN+rVV10": {"a_b_c_A": [5.175, 5.03, 5.036], "angles_deg": [87.9, 88.6, 88.6], "volume_per_cation_site_A3": 32.74, "by_element": {"Hf": {"coordination": 6.6, "bond_A": 2.119, "bader_charge_e": 2.71}, "Zr": {"coordination": 6.2, "bond_A": 2.127, "bader_charge_e": 2.54}, "O": {"coordination": 3.3, "bond_A": 2.12, "bader_charge_e": -1.35}}, "mean_anion_shifts_from_fluorite_A": {"tetragonal_along_a": 0.33, "polar_along_c": 0.855, "antipolar_along_c": 0.865}, "mean_stress_in_the_plane_GPa": -5.6}, "gap_eV": {"r²SCAN+rVV10": 1.91, "HSE06": 2.54}}}, "changes": {"from": "Hf0.5Zr0.5O2 with uncompensated vacancies on 3.12% of the O sites, as a (111) film at 0% biaxial strain", "the barrier to uniform reversal by the tetragonal structure, in meV per formula unit": {"r²SCAN+rVV10": -5.4, "r²SCAN": -7.9, "PBEsol": -6.0, "HSE06": -11.5, "methods_agree_on_the_sign": "yes among these, but there is no value in LDA"}, "the barrier to uniform reversal with the layers changing roles, in meV per formula unit": {"r²SCAN+rVV10": -11.3, "PBEsol": -11.4, "LDA": -9.2, "HSE06": -17.6, "methods_agree_on_the_sign": "yes among these, but there is no value in r²SCAN"}, "the barrier to uniform reversal across the cation planes, in meV per formula unit": {"r²SCAN+rVV10": -22.6, "r²SCAN": -21.0, "PBEsol": -22.2, "LDA": -26.0, "HSE06": -23.5, "methods_agree_on_the_sign": "yes"}, "the barrier on the lowest free path found, in meV per formula unit": {"r²SCAN+rVV10": -28.1, "r²SCAN": -31.4, "PBEsol": -28.6, "LDA": -26.7, "HSE06": -35.0, "methods_agree_on_the_sign": "yes"}, "the polarisation that reverses by the tetragonal structure, in μC/cm²": {"r²SCAN+rVV10": 4.7, "r²SCAN": 4.3, "PBEsol": 4.4, "methods_agree_on_the_sign": "yes among these, but there is no value in LDA"}, "the polarisation that reverses across the cation planes, in μC/cm²": {"r²SCAN+rVV10": -2.5, "r²SCAN": -2.2, "PBEsol": -2.2, "LDA": -2.4, "methods_agree_on_the_sign": "yes"}}, "r²SCAN+rVV10_structure_at_the_top_with_the_layers_changing_roles": {"cell_A": [[10.424, 0.203, 0.216], [0.139, 10.083, 0.216], [0.139, 0.203, 10.102]], "fractional_positions": {"Hf": "0.0070 0.9980 0.0103; 0.0059 0.0011 0.5094; 0.9894 0.2437 0.7562; 0.0018 0.5017 0.5125; 0.9899 0.7427 0.2588; 0.2600 0.2514 0.5152; 0.2618 0.7490 0.5148; 0.4923 0.2464 0.2587; 0.4883 0.2428 0.7591; 0.5013 0.4982 0.0118; 0.5081 0.4998 0.5092; 0.4933 0.7441 0.2580; 0.7433 0.0064 0.7644; 0.7616 0.2479 0.0152; 0.7574 0.2505 0.5154; 0.7633 0.7518 0.0154", "Zr": "0.9908 0.2448 0.2586; 0.0063 0.5034 0.0036; 0.9931 0.7397 0.7563; 0.2470 0.0084 0.2681; 0.2420 0.0079 0.7620; 0.2555 0.2512 0.0184; 0.2434 0.5068 0.2642; 0.2445 0.5071 0.7652; 0.2578 0.7567 0.0226; 0.5049 0.0002 0.0125; 0.5070 0.0007 0.5105; 0.4900 0.7443 0.7608; 0.7456 0.0082 0.2645; 0.7442 0.5080 0.2626; 0.7440 0.5026 0.7683; 0.7596 0.7505 0.5187", "O": "0.1437 0.1268 0.1388; 0.1048 0.1351 0.3904; 0.1415 0.1397 0.6391; 0.1002 0.1365 0.8902; 0.0923 0.3836 0.1583; 0.1614 0.3931 0.4135; 0.0856 0.3938 0.6638; 0.1620 0.3973 0.9145; 0.1406 0.6277 0.1321; 0.1035 0.6363 0.3905; 0.1427 0.6414 0.6453; 0.0949 0.8806 0.1573; 0.1636 0.8915 0.4139; 0.0855 0.8972 0.6632; 0.1601 0.8878 0.9074; 0.3957 0.1213 0.1411; 0.3542 0.1198 0.3906; 0.3940 0.1161 0.6406; 0.3494 0.1196 0.8908; 0.3410 0.3650 0.1584; 0.4139 0.3619 0.4105; 0.3356 0.3579 0.6605; 0.4113 0.3636 0.9071; 0.3950 0.6199 0.1408; 0.3535 0.6175 0.3900; 0.3977 0.6160 0.6392; 0.3415 0.6220 0.8921; 0.3446 0.8668 0.1603; 0.4148 0.8606 0.4092; 0.3368 0.8613 0.6582; 0.4128 0.8633 0.9092; 0.6433 0.1378 0.1397; 0.6038 0.1382 0.3904; 0.6429 0.1314 0.6390; 0.6022 0.1315 0.8878; 0.5873 0.3949 0.1625; 0.6623 0.3914 0.4094; 0.5890 0.3842 0.6574; 0.6585 0.3852 0.9127; 0.6440 0.6384 0.1387; 0.6037 0.6361 0.3899; 0.6502 0.6285 0.6394; 0.5988 0.6290 0.8898; 0.5918 0.8922 0.1635; 0.6640 0.8939 0.4119; 0.5905 0.8864 0.6605; 0.6620 0.8870 0.9102; 0.8963 0.1147 0.1396; 0.8520 0.1181 0.3925; 0.8924 0.1166 0.6407; 0.8516 0.1141 0.8904; 0.8347 0.3581 0.1610; 0.9142 0.3606 0.4106; 0.8402 0.3673 0.6536; 0.9109 0.3600 0.9067; 0.8943 0.6162 0.1409; 0.8542 0.6147 0.3963; 0.8547 0.6186 0.8856; 0.8401 0.8610 0.1598; 0.9156 0.8634 0.4065; 0.8371 0.8563 0.6644; 0.9158 0.8583 0.9138"}}, "notes_on_the_results": {"doubts": ["In LDA, the top of the route by the tetragonal structure didn't settle, so it has no value there.", "In LDA the band by the tetragonal structure doubles back, so its top isn't counted as this route's barrier.", "In images of the route by the tetragonal structure, our DFT code warned of no_initial_moments.", "In r²SCAN, the top of the route with the layers changing roles didn't settle, so it has no value there.", "In images of the route with the layers changing roles, our DFT code warned of lost_moment and lower_state_not_reached."]}, "run_times": ["tighter r²SCAN+rVV10 relaxations of the phases in our DFT code, 5 runs (94 atoms): 58 to 353 s each on 8 vCPUs (AMD EPYC 9755, Intel Xeon).", "one route's r²SCAN+rVV10 relaxations and elastic bands in our DFT code, with starts and steps from PET-MAD, 4 runs (94 atoms): 1,203 to 12,582 s each on 8 vCPUs (AMD EPYC 9755, Intel Xeon 6975P-C).", "a search for paths with PET-MAD, and its r²SCAN+rVV10 saddles in our DFT code, 2 runs (94 atoms): 2,399 to 3,242 s each on 16 vCPUs (Intel Xeon 6975P-C).", "r²SCAN+rVV10 single points in our DFT code, with a search for lower electronic states and Bader charges (94 atoms): 4,158 s on 8 vCPUs (Intel Xeon).", "the phases, bands and saddle relaxed again in r²SCAN, in our DFT code, with steps from PET-MAD (94 atoms): 12,435 s on 8 vCPUs (AMD EPYC 9755).", "tighter r²SCAN relaxations of the phases in our DFT code (94 atoms): 348 s on 8 vCPUs (AMD EPYC 9755).", "r²SCAN single points in our DFT code, with a search for lower electronic states (94 atoms): 1,974 s on 8 vCPUs (AMD EPYC 9755).", "the phases, bands and saddle relaxed again in PBEsol, in our DFT code, with steps from PET-MAD (94 atoms): 2,558 s on 8 vCPUs (AMD EPYC 9755).", "tighter PBEsol relaxations of the phases in our DFT code (94 atoms): 219 s on 8 vCPUs (AMD EPYC 9755).", "PBEsol single points in our DFT code, with a search for lower electronic states (94 atoms): 197 s on 8 vCPUs (AMD EPYC 9755).", "the phases, bands and saddle relaxed again in LDA, in our DFT code, with steps from PET-MAD (94 atoms): 12,118 s on 8 vCPUs (AMD EPYC 9755).", "tighter LDA relaxations of the phases in our DFT code (94 atoms): 209 s on 8 vCPUs (AMD EPYC 9755).", "LDA single points in our DFT code, with a search for lower electronic states (94 atoms): 500 s on 8 vCPUs (AMD EPYC 9755).", "HSE06 single points in our DFT code, with a search for lower electronic states (94 atoms): 139 s on one H100.", "r²SCAN+rVV10 single points in our DFT code, with a search for lower electronic states and Berry phases (94 atoms): 2,729 s on 8 vCPUs (AMD EPYC 9755).", "r²SCAN single points in our DFT code, with a search for lower electronic states and Berry phases (94 atoms): 8,167 s on 8 vCPUs (AMD EPYC 9755).", "PBEsol single points in our DFT code, with a search for lower electronic states and Berry phases (94 atoms): 672 s on 8 vCPUs (AMD EPYC 9755).", "LDA single points in our DFT code, with a search for lower electronic states and Berry phases (94 atoms): 1,494 s on 8 vCPUs (AMD EPYC 9755)."]}